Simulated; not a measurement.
{"formula": "La2FeAlO6", "space_group": "R-3", "property": "relaxed structure and formation energy", "method": {"name": "r²SCAN+U (U = 2.5 eV on Fe)", "program": "dft", "known_error": "On oxides and halides with a U in our tests, it missed measured formation enthalpies by 0.03 eV per atom and volumes by 1% on average. Its competing phases and elements may have used one too. Put on one zero, their energies agreed within 0.13 meV per atom in nine of ten, but about one magnetic run in fifty ended in another state."}, "notes": ["A learned potential took the relaxation's first steps, and DFT finished it. No distortion of lower symmetry was looked for, except any that an order of spins or orbitals brings, so the crystal may be unstable against one.", "The hull is built from a list of measured and predicted phases of these elements, in the same method. Most of those were relaxed by a learned potential and then loosely by DFT, which in a few left the potential's cell as it was.", "The energies of the metals with a U, and of O₂, F₂ and Cl₂, each have a shift that is fitted to measured formation enthalpies.", "The formation energy is relative to double hcp La, Fe's fitted energy, fcc Al and O₂'s fitted energy.", "Our list of phases has no other structure of this formula, so none was compared.", "Its gap is called direct or indirect in the zone of the magnetic cell, which is twice as large as the crystal's primitive cell and folds its bands.", "In our tests on oxides, the gap in r²SCAN with a U missed measured ones by 0.5 eV on average, and was about as often too wide as too narrow.", "r²SCAN+U can choose the wrong magnetic order, or give one to a crystal that really has none."], "structure": {"cell": {"a": 5.491, "c": 13.294}, "sites": [["La", "6c", 0, 0, 0.2504], ["Fe", "3a", 0, 0, 0], ["Al", "3b", 0, 0, 0.5], ["O", "18f", 0.01, 0.4496, 0.2481]], "relaxed_in": "r²SCAN+U (U = 2.5 eV on Fe)", "before_relaxation": {"source": "a calculated one, made by putting other elements into a structure from the Materials Project or the Crystallography Open Database and relaxing it with the learned potential PET-OMat", "space_group": "R-3", "cell": {"a": 5.491, "c": 13.265}, "sites": [["La", "6c", 0, 0, 0.2504], ["Fe", "3a", 0, 0, 0], ["Al", "3b", 0, 0, 0.5], ["O", "18f", 0.0064, 0.4467, 0.2488]]}}, "values": {"formation_energy_eV_per_atom": -3.256, "energy_above_hull_meV_per_atom": 21, "band_gap_eV": 2.67, "gap_is_direct": true, "least_direct_gap_eV": 2.67, "density_g_per_cm3": 6.55, "volume_Å3_per_atom": 11.57, "magnetic_order": "antiferromagnetic", "kind_of_order_is_decided_in_this_method": true, "net_moment_μB_per_formula_unit": 0.0, "dimensions_of_bonding": 3, "is_polar": false, "nearest_neighbours_Å": {"Al–O": 1.91, "Fe–O": 2.01, "La–O": 2.44}, "neighbours": {"La": "12 O at 2.44 to 3.05 Å [distorted LaO₁₂ cuboctahedron]", "Fe": "6 O at 2.01 Å [FeO₆ octahedron]", "Al": "6 O at 1.91 Å [AlO₆ octahedron]", "O": "1 Al at 1.91 Å, 1 Fe at 2.01 Å (Al–O–Fe 162°) and 4 La at 2.44 to 3.05 Å"}, "shortest_distances_of_other_pairs_Å": {"La–Al": 3.32, "La–Fe": 3.33, "La–La": 3.86, "Fe–Al": 3.87}, "lowest_mixture_of_other_formulas": [{"formula": "LaAlO3", "space_group": "R-3c", "share_of_atoms": 0.5, "formation_energy_eV_per_atom": -3.706, "structure_is_from": "the Materials Project"}, {"formula": "LaFeO3", "space_group": "Pnma", "share_of_atoms": 0.5, "formation_energy_eV_per_atom": -2.848, "structure_is_from": "the Materials Project"}], "energy_above_that_mixture_meV_per_atom": 21}, "notes_on_the_results": {"notes": ["Through its 12 O, La shares faces with 6 La, 4 Fe and 4 Al, and corners with 12 La. Through its 6 O, Fe shares faces with 8 La, and corners with 6 Al. Through its 6 O, Al shares faces with 8 La, and corners with 6 Fe.", "Occupations of the d shells' natural orbitals, out of 1 for each spin, with U = 2.5 eV on Fe: Fe, majority 1.00 × 3, 0.99 × 2 and minority 0.25 × 2, 0.10 × 3."]}, "run_times": {"relaxation_and_ground_state": ["r²SCAN+U single point, 7 runs: from 6 s (10 atoms, 108 k-points, spin-polarised, light settings) to 18 s (10 atoms, 7×7×7 k-mesh, spin-polarised) on 4 vCPUs (AMD EPYC), summing to 67 s.", "r²SCAN+U single point, 4 runs (spin-polarised): from 8 s (20 atoms, 54 k-points, light settings) to 25 s (20 atoms, 200 k-points) on 16 vCPUs (AMD EPYC), summing to 53 s.", "r²SCAN+U relaxation, 2 runs (10 atoms, 98 k-points, spin-polarised, 6 steps): 10 to 12 s each on 16 vCPUs (AMD EPYC).", "r²SCAN+U single point (10 atoms, 98 k-points, spin-polarised): 26 s on 4 vCPUs (AMD EPYC).", "r²SCAN+U search for the lowest filling of the orbitals (10 atoms, 3×3×3 k-mesh, spin-polarised, light settings): 8 s on 4 vCPUs (AMD EPYC).", "r²SCAN+U single point with band energies, 2 runs (20 atoms, 200 k-points, spin-polarised): 24 s (bands at 33 k-points) and 42 s (bands at 154 k-points) on 16 vCPUs (AMD EPYC).", "Together these used 44 vCPU-minutes."]}}